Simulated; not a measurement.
{"formula": "Er2GeI2", "space_group": "P-3m1", "property": "Bader charges", "method": {"name": "r²SCAN+rVV10, with Bader's analysis of the density", "program": "our DFT code", "known_error": "In our tests on ten compounds of lanthanides with 4f in the core, our DFT code's charge on the lanthanide was 0.03 to 0.08 e higher than VASP's, and no other element's differed by more."}, "notes": ["A Bader charge is not an oxidation state: in a salt it's usually smaller, and in an alloy it also counts how the atoms share the space.", "Our own script averages the atoms' charges, and gives any maximum of the density on a bond between two like atoms of a non-metal or metalloid to those atoms.", "The values leave out spin–orbit coupling.", "The remaining notes are on the crystal's structure and ground state.", "Er is calculated as trivalent, with its 4f electrons held in the core, so their moment and levels are left out. Its PAW file is pslibrary's, regenerated with an added f projector that was set by agreement with VASP.", "With spin–orbit coupling a gap in r²SCAN+rVV10 is usually too narrow, so it needn't be nearer the real one than the gap without.", "The ground state's values with spin–orbit coupling are our DFT code's without it, plus the changes that VASP finds in r²SCAN, since our DFT code can't add it with our PAW files that hold 4f electrons in the core."], "caution": "The crystal's structure or ground state is in some doubt; see the notes after the results.", "values": {"mean_charges_e": {"Er": 1.71, "Ge": -2.03, "I": -0.69}, "mean_basin_volumes_Å3": {"Er": 16.8, "Ge": 33.3, "I": 45.3}}, "structure": {"cell": {"a": 4.164, "c": 10.505}, "sites": [["Er", "2d", "1/3", "2/3", 0.1449], ["Ge", "1a", 0, 0, 0], ["I", "2d", "1/3", "2/3", 0.6663]], "relaxed_in": "r²SCAN+rVV10", "starting_structure": "a calculated one from the Alexandria database"}, "ground_state": {"method": "r²SCAN+rVV10", "program": "our DFT code", "energy_above_hull_meV_per_atom": 0, "magnetic_order_without_4f_moments": "none"}, "notes_on_the_results": {"notes": ["The remaining notes are on the crystal's structure and ground state.", "The ground state's band edges weren't searched for again with spin–orbit coupling, so its gap with that may be too wide.", "In r²SCAN+rVV10, a gap as narrow as this crystal's is often half the real one, or less."]}, "run_times": {"this_property": ["Our DFT code, r²SCAN+rVV10 single point with Bader charges (5 atoms, 243 k-points): 18 s on 4 vCPUs (Intel Xeon)."]}}